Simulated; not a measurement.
{"formula": "Rb2CeBr2Cl4", "space_group": "I4/mmm", "property": "band gap", "method": {"name": "HSE06, without phonons or spin–orbit coupling, but for the values that name the coupling", "program": "dft", "known_error": "In our three tests on gaps that end in an empty f level, HSE06 without spin–orbit coupling lay 0 to 1.1 eV above the measured optical gap."}, "notes": ["The change that spin–orbit coupling makes to the gap is from HSE06 made self-consistent with it.", "Coordinates of k are in the reciprocal axes of the conventional cell."], "values": {"band_gap_eV": 2.91, "gap_type": "indirect", "valence_top_at": "Γ", "conduction_bottom_at": "zone-boundary point k = (0.5, 0, 0.5)", "least_direct_gap_eV": 2.94, "least_direct_gap_at": "Γ", "band_gap_with_spin_orbit_eV": 2.68, "conduction_bottom_with_spin_orbit_at": "near k = (0, 0, 0.67)", "least_direct_gap_with_spin_orbit_eV": 2.73}, "structure": {"cell": {"a": 7.356, "c": 10.623}, "sites": [["Rb", "4d", 0, 0.5, 0.25], ["Ce", "2a", 0, 0, 0], ["Br", "4e", 0, 0, 0.2611], ["Cl", "8h", 0.2504, 0.2504, 0]], "relaxed_in": "r²SCAN+rVV10", "starting_structure": "a calculated one from the Alexandria database"}, "ground_state": {"method": "r²SCAN+rVV10", "program": "dft", "energy_above_hull_meV_per_atom": 12, "band_gap_eV": 1.65, "magnetic_order": "none"}, "run_times": {"this_property": ["HSE06 single point with band energies (9 atoms, 3×3×3 k-mesh, bands at 4 k-points): 2.2 min on 16 vCPUs (Intel Xeon).", "r²SCAN+SOC single point with band energies (9 atoms, 3×3×3 k-mesh, with a search for the band edges over many further k-points): 9 s on 16 vCPUs (Intel Xeon).", "HSE06+SOC single point with band energies (9 atoms, 3×3×3 k-mesh, bands at 1 k-point): 2.6 min on 16 vCPUs (Intel Xeon).", "r²SCAN single point, 2 runs (9 atoms): 5 s (3×3×3 k-mesh) and 8 s (5×5×5 k-mesh) on 4 vCPUs (Intel Xeon).", "r²SCAN single point with band energies, 2 runs (9 atoms, 3×3×3 k-mesh): 9 s (bands at 42 k-points) and 9 s (bands at 3 k-points) on 4 vCPUs (Intel Xeon).", "Together these used 81 vCPU-minutes."]}}